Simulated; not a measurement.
{"formula": "AuRuF6", "space_group": "R-3", "property": "refractive index and optical absorption", "method": {"name": "r²SCAN by independent particles, moved to HSE06's gap, without excitons, local fields, phonons or spin–orbit coupling", "program": "dft", "known_error": "We have no test on magnets, and in our tests on 54 other crystals with direct gaps over 1.2 eV, it missed the refractive index measured below the gap by 3% on average."}, "notes": ["Spin–orbit coupling, which is left out, may change the gap and this spectrum.", "The onsets share the error of HSE06's gap. In our one test on a magnet of a 4d or 5d metal HSE06's gap was about 2 eV wider than the measured one, and in 44 magnetic insulators of 3d metals it missed by 0.7 eV on average.", "Coordinates of k are in the reciprocal axes of the conventional cell.", "The remaining notes are on the crystal's structure and ground state.", "The ground state's two gaps alone don't show whether spin–orbit coupling has inverted the bands.", "With spin–orbit coupling a gap in r²SCAN is usually too narrow, unless the bands are inverted, so it needn't be nearer the real one than the gap without.", "The magnetic orders were compared without spin–orbit coupling, which is strong on Ru, and can change which is lowest.", "r²SCAN can choose the wrong magnetic order, or give one to a crystal that really has none."], "caution": "Some of these results are doubtful; see the notes after them.", "values": {"refractive_index_at_long_wavelengths": 3.01, "electronic_permittivity": 9.03, "refractive_index_at_589_nm": 0.91, "refractive_index_at_589_nm_by_polarisation": {"across c": 1.08, "along c": 0.44}, "birefringence_at_long_wavelengths": 0.303, "birefringence_at_589_nm": 0.632, "abbe_number": null, "onset_of_direct_absorption_at_1_per_μm_eV": 1.04, "onset_above_band_gap_eV": 0.09, "onset_of_direct_absorption_at_10_per_μm_eV": 1.09, "direct_absorption_at_589_nm_per_μm": 0.95, "efficiency_of_an_ideal_solar_cell_0.5_μm_thick_by_direct_absorption_percent": 26.1}, "structure": {"cell": {"a": 5.177, "c": 15.003}, "sites": [["Au", "3a", 0, 0, 0], ["Ru", "3b", 0, 0, 0.5], ["F", "18f", 0.0241, 0.3075, 0.4265]], "relaxed_in": "r²SCAN", "starting_structure": "a calculated one from the Alexandria database"}, "ground_state": {"method": "r²SCAN", "program": "dft", "energy_above_hull_meV_per_atom": 46, "magnetic_order": "ferromagnetic", "kind_of_order_is_decided_in_this_method": false}, "notes_on_the_results": {"notes": ["Every transition is moved up by 0.60 eV, which makes the least direct gap 1.04 eV, as in HSE06. The band gap in HSE06 is 0.95 eV, and without phonons nothing is absorbed between the two.", "The transition across r²SCAN's least direct gap, at the zone-boundary point k = (0.5, 0, 0.5), is weak: its Kane energy 2|p|²/m is 0.24 eV, as a mean over polarisations (0.33 across c and 0.05 along c). No transition at that point up to 3.0 eV higher has a mean Kane energy of 1 eV. But absorption is strong just above that gap, so the transition across the least direct gap doesn't describe the edge.", "The polarisations' onsets lie close together: their spread, from where one reaches 1 per μm to where all do, is 0.02 eV.", "Up to 8 eV, the mean ε₂, smoothed, has peaks of 24 at 1.2 eV, 2.4 at 2.6 eV, 3.5 at 3.8 eV and 3.7 at 5.1 eV.", "Light of 589 nm lies above the direct gap, so the index there is the real part of a complex one, which we haven't tested and which can change fast with the wavelength. The mean index rises by 1.7488 from 656 to 486 nm, for an Abbe number of -0.0, which doesn't count, since the crystal absorbs at or near those wavelengths.", "Sunlight (AM1.5G) offers 50.8 mA/cm² above the band gap of 0.95 eV, of which a film 500 nm thick on a mirror, with no reflection at its front, absorbs 42.9 by direct transitions. With only the radiative loss of a perfect absorber with that gap, a film's efficiency would be 26.1%. That is as uncertain as the absorption near the edge.", "The shift exceeds the gap that it corrects, so the strength of the absorption near the edge is uncertain. Where that absorption is strong, the index is uncertain too, even at long wavelengths. In a magnet one shift for all transitions is crude, and those within an ion's own shell, which colour many such crystals, are missing. If p, d or f levels of Au form a band edge, spin–orbit coupling mixes them, which can brighten a weak or forbidden transition, though not one that parity forbids.", "The remaining notes are on the crystal's structure and ground state.", "The magnetic order is undecided, since the lowest states are too close to rank with confidence.", "The gap depends on the order: in r²SCAN and on the same k-points, another state, with opposed spins and no net moment, has a gap that is 0.19 eV wider.", "Without a U, the gap in r²SCAN of a compound with moments on an open d shell can be several times too narrow."]}, "run_times": {"this_property": ["HSE06 single point with band energies (8 atoms, 4×4×4 k-mesh, bands at 2 k-points, spin-polarised): 25 s on 16 vCPUs (AMD EPYC).", "PBEsol+U single point, 6 runs (8 atoms, 25 k-points, spin-polarised): 5 to 10 s each on 4 vCPUs (AMD EPYC), summing to 42 s.", "PBEsol+U search for the lowest filling of the orbitals (8 atoms, 25 k-points, spin-polarised, light settings): 37 s on 4 vCPUs (AMD EPYC).", "HSE06 single point with band energies (8 atoms, 4×4×4 k-mesh, bands at 2 k-points, spin-polarised): 35 s on 16 vCPUs (AMD EPYC).", "r²SCAN single point with independent-particle optics, 2 runs (8 atoms, 8×8×8 k-mesh, spin-polarised): 17 s (1 k-point for the optics, 15 empty bands) and 2.4 min (31 empty bands) on 16 vCPUs (AMD EPYC).", "Together these used 64 vCPU-minutes."]}}